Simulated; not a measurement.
{"formula": "Li4GaCr3O8", "space_group": "P2/m", "property": "altermagnetism and spin splitting", "method": {"name": "r²SCAN+U (U = 1 eV on Cr)", "program": "dft", "known_error": "Its classing of a given order agreed with a second analysis for all 137 antiferromagnets in our tests, so it is as sure as the calculated order and structure."}, "notes": ["The remaining notes are on the crystal's structure and ground state.", "In our tests on oxides, the gap in r²SCAN with a U missed measured ones by 0.5 eV on average, and was about as often too wide as too narrow.", "r²SCAN+U can choose the wrong magnetic order, or give one to a crystal that really has none."], "values": {"is_altermagnet": false, "largest_spin_moment_within_a_sphere_μB": 2.43}, "structure": {"cell": {"a": 5.022, "b": 5.82, "c": 5.078, "beta": 109.22}, "sites": [["Li", "1a", 0, 0, 0], ["Li", "1b", 0, 0.5, 0], ["Li", "2j", 0.5, 0.2498, 0], ["Ga", "1g", 0.5, 0, 0.5], ["Cr", "1h", 0.5, 0.5, 0.5], ["Cr", "2k", 0, 0.2495, 0.5], ["O", "2m", 0.2438, 0, 0.7262], ["O", "2n", 0.2402, 0.5, 0.726], ["O", "4o", 0.2591, 0.249, 0.2738]], "relaxed_in": "r²SCAN+U (U = 1 eV on Cr)", "starting_structure": "a calculated one from the Materials Project"}, "ground_state": {"method": "r²SCAN+U", "program": "dft", "energy_above_hull_meV_per_atom": 12, "magnetic_order": "antiferromagnetic"}, "notes_on_the_results": {"notes": ["In the calculated order, spins are opposed in all of the Cr1–Cr2 pairs at 2.90 Å and in half of the Cr2–Cr2 pairs at 2.91 Å. An element's sites are numbered as they come in the structure. The real crystal's pattern can be another.", "It isn't an altermagnet, since a translation takes one spin's atoms to the other's, which makes the two spins' bands the same at every k-point. None of the orders that were searched is one."]}}